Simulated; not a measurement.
{"series": "Ions by the loss of vinyl from Zn(vinyl)X, in the gas", "what_changes": "the ligand X", "about": "These values are gathered from the members' own records, and the series may have further members that aren't given here. A pair of members is compared in the methods that have both. The methods disagree on it if two put it in opposite orders, each by more than any stated margin, and it's otherwise too close to tell if one is within that margin. Signs are counted likewise. A percentage is null where the mean size is within the margin. Agreement between methods doesn't show that they're right.", "quantities": [{"quantity": "the threshold at 0 K of dissociative attachment, with the electron on what is lost, in eV", "methods_and_checks": ["A threshold is the least energy that an electron has to bring for the parts at rest, with no barrier or resonance calculated, and a negative one means that the step gives out energy. Single points in PySCF, in a triple-zeta basis with diffuse functions (quadruple zeta for CCSD(T)), on ωB97X-D3(BJ) structures, with a shared spin–orbit shift and, unless the value is vertical, zero-point energy. A member may never have been made. Each ion has the lowest form that any start reached. Other isomers weren't searched for, and may lie lower. Thresholds of attachment aren't checked against measurements."], "members": [{"member": "e⁻ + ZnH(vinyl) → ZnH + C2H3⁻ (X = H)", "ωB97M-V": 2.76, "PBE0-D3(BJ)": 2.79, "r²SCAN-D4": 2.75, "B2GP-PLYP-D3(BJ)": 2.85, "CCSD(T)": 2.93}, {"member": "e⁻ + ZnMe(vinyl) → ZnMe + C2H3⁻ (X = Me)", "ωB97M-V": 2.8, "PBE0-D3(BJ)": 2.82, "r²SCAN-D4": 2.78, "B2GP-PLYP-D3(BJ)": 2.86, "CCSD(T)": 2.93}, {"member": "e⁻ + ZnEt(vinyl) → ZnEt + C2H3⁻ (X = Et)", "ωB97M-V": 2.72, "PBE0-D3(BJ)": 2.74, "r²SCAN-D4": 2.69, "B2GP-PLYP-D3(BJ)": 2.77, "CCSD(T)": 2.85}, {"member": "e⁻ + Zn(vinyl)2 → Zn(vinyl) + C2H3⁻ (X = vinyl, vinyl)", "ωB97M-V": 2.83, "PBE0-D3(BJ)": 2.86, "r²SCAN-D4": 2.81, "B2GP-PLYP-D3(BJ)": 2.9, "CCSD(T)": 2.96}], "agreement": {"margin": 0.05, "all methods": {"on_each_member's_sign": {"agree": 4, "disagree": 0}, "on_each_pair's_order": {"agree": 2, "disagree": 0, "too_close_to_tell": 4}}, "PBE0-D3(BJ) against ωB97M-V": {"on_each_member's_sign": {"agree": 4, "disagree": 0}, "on_each_pair's_order": {"agree": 3, "disagree": 0, "too_close_to_tell": 3}, "mean_difference": 0.025, "mean_absolute_difference_as_percent_of_the_mean_size": 0.9, "mean_absolute_difference_in_changes_between_members_as_percent_of_their_mean_size": 10.8}, "r²SCAN-D4 against ωB97M-V": {"on_each_member's_sign": {"agree": 4, "disagree": 0}, "on_each_pair's_order": {"agree": 3, "disagree": 0, "too_close_to_tell": 3}, "mean_difference": -0.02, "mean_absolute_difference_as_percent_of_the_mean_size": 0.7, "mean_absolute_difference_in_changes_between_members_as_percent_of_their_mean_size": 16.2}, "B2GP-PLYP-D3(BJ) against ωB97M-V": {"on_each_member's_sign": {"agree": 4, "disagree": 0}, "on_each_pair's_order": {"agree": 2, "disagree": 0, "too_close_to_tell": 4}, "mean_difference": 0.0675, "mean_absolute_difference_as_percent_of_the_mean_size": 2.4, "mean_absolute_difference_in_changes_between_members_as_percent_of_their_mean_size": 35.1}, "CCSD(T) against ωB97M-V": {"on_each_member's_sign": {"agree": 4, "disagree": 0}, "on_each_pair's_order": {"agree": 2, "disagree": 0, "too_close_to_tell": 4}, "mean_difference": 0.14, "mean_absolute_difference_as_percent_of_the_mean_size": 5.0, "mean_absolute_difference_in_changes_between_members_as_percent_of_their_mean_size": 32.4}}}, {"quantity": "the threshold at 0 K of dissociative ionisation, in eV", "methods_and_checks": ["A threshold is the least energy that an electron has to bring for the parts at rest, with no barrier or resonance calculated, and a negative one means that the step gives out energy. Single points in PySCF, in a triple-zeta basis with diffuse functions (quadruple zeta for CCSD(T)), on ωB97X-D3(BJ) structures, with a shared spin–orbit shift and, unless the value is vertical, zero-point energy. A member may never have been made. Each ion has the lowest form that any start reached. Other isomers weren't searched for, and may lie lower. The check that follows covers only the members that are marked as within it. On 16 measured thresholds of dissociative ionisation (of halomethanes, three hydrides and three carbonyls), ωB97M-V is off by a mean of 0.25 eV (2.1%), which passes the limit of 3% that was set beforehand, as do its trends."], "members": [{"member": "e⁻ + ZnH(vinyl) → ZnH⁺ + C2H3 + 2 e⁻ (X = H)", "ωB97M-V": 11.28, "PBE0-D3(BJ)": 11.24, "r²SCAN-D4": 11.32, "B2GP-PLYP-D3(BJ)": 11.32, "CCSD(T)": 11.4}, {"member": "e⁻ + ZnMe(vinyl) → ZnMe⁺ + C2H3 + 2 e⁻ (X = Me)", "ωB97M-V": 10.75, "PBE0-D3(BJ)": 10.65, "r²SCAN-D4": 10.69, "B2GP-PLYP-D3(BJ)": 10.7, "CCSD(T)": 10.84}, {"member": "e⁻ + ZnEt(vinyl) → ZnEt⁺ + C2H3 + 2 e⁻ (X = Et)", "ωB97M-V": 10.39, "PBE0-D3(BJ)": 10.25, "r²SCAN-D4": 10.25, "B2GP-PLYP-D3(BJ)": 10.31, "CCSD(T)": 10.48}], "agreement": {"margin": 0.05, "all methods": {"on_each_member's_sign": {"agree": 3, "disagree": 0}, "on_each_pair's_order": {"agree": 3, "disagree": 0}}, "PBE0-D3(BJ) against ωB97M-V": {"on_each_member's_sign": {"agree": 3, "disagree": 0}, "on_each_pair's_order": {"agree": 3, "disagree": 0}, "mean_difference": -0.0933, "mean_absolute_difference_as_percent_of_the_mean_size": 0.9, "mean_absolute_difference_in_changes_between_members_as_percent_of_their_mean_size": 11.2}, "r²SCAN-D4 against ωB97M-V": {"on_each_member's_sign": {"agree": 3, "disagree": 0}, "on_each_pair's_order": {"agree": 3, "disagree": 0}, "mean_difference": -0.0533, "mean_absolute_difference_as_percent_of_the_mean_size": 0.7, "mean_absolute_difference_in_changes_between_members_as_percent_of_their_mean_size": 20.2}, "B2GP-PLYP-D3(BJ) against ωB97M-V": {"on_each_member's_sign": {"agree": 3, "disagree": 0}, "on_each_pair's_order": {"agree": 3, "disagree": 0}, "mean_difference": -0.03, "mean_absolute_difference_as_percent_of_the_mean_size": 0.5, "mean_absolute_difference_in_changes_between_members_as_percent_of_their_mean_size": 13.5}, "CCSD(T) against ωB97M-V": {"on_each_member's_sign": {"agree": 3, "disagree": 0}, "on_each_pair's_order": {"agree": 3, "disagree": 0}, "mean_difference": 0.1, "mean_absolute_difference_as_percent_of_the_mean_size": 0.9, "mean_absolute_difference_in_changes_between_members_as_percent_of_their_mean_size": 3.4}}}, {"quantity": "the threshold at 0 K of dissociative attachment, with the electron on what remains, in eV", "methods_and_checks": ["A threshold is the least energy that an electron has to bring for the parts at rest, with no barrier or resonance calculated, and a negative one means that the step gives out energy. Single points in PySCF, in a triple-zeta basis with diffuse functions (quadruple zeta for CCSD(T)), on ωB97X-D3(BJ) structures, with a shared spin–orbit shift and, unless the value is vertical, zero-point energy. A member may never have been made. Each ion has the lowest form that any start reached. Other isomers weren't searched for, and may lie lower. Thresholds of attachment aren't checked against measurements."], "members": [{"member": "e⁻ + ZnH(vinyl) → ZnH⁻ + C2H3 (X = H)", "ωB97M-V": 2.64, "PBE0-D3(BJ)": 2.55, "r²SCAN-D4": 2.47, "B2GP-PLYP-D3(BJ)": 2.73, "CCSD(T)": 2.74}, {"member": "e⁻ + ZnMe(vinyl) → ZnMe⁻ + C2H3 (X = Me)", "ωB97M-V": 2.69, "PBE0-D3(BJ)": 2.59, "r²SCAN-D4": 2.52, "B2GP-PLYP-D3(BJ)": 2.7, "CCSD(T)": 2.74}, {"member": "e⁻ + ZnEt(vinyl) → ZnEt⁻ + C2H3 (X = Et)", "ωB97M-V": 2.64, "PBE0-D3(BJ)": 2.56, "r²SCAN-D4": 2.48, "B2GP-PLYP-D3(BJ)": 2.65, "CCSD(T)": 2.7}], "agreement": {"margin": 0.05, "all methods": {"on_each_member's_sign": {"agree": 3, "disagree": 0}, "on_each_pair's_order": {"agree": 0, "disagree": 0, "too_close_to_tell": 3}}, "PBE0-D3(BJ) against ωB97M-V": {"on_each_member's_sign": {"agree": 3, "disagree": 0}, "on_each_pair's_order": {"agree": 0, "disagree": 0, "too_close_to_tell": 3}, "mean_difference": -0.09, "mean_absolute_difference_as_percent_of_the_mean_size": 3.4, "mean_absolute_difference_in_changes_between_members_as_percent_of_their_mean_size": null}, "r²SCAN-D4 against ωB97M-V": {"on_each_member's_sign": {"agree": 3, "disagree": 0}, "on_each_pair's_order": {"agree": 0, "disagree": 0, "too_close_to_tell": 3}, "mean_difference": -0.167, "mean_absolute_difference_as_percent_of_the_mean_size": 6.3, "mean_absolute_difference_in_changes_between_members_as_percent_of_their_mean_size": null}, "B2GP-PLYP-D3(BJ) against ωB97M-V": {"on_each_member's_sign": {"agree": 3, "disagree": 0}, "on_each_pair's_order": {"agree": 0, "disagree": 0, "too_close_to_tell": 3}, "mean_difference": 0.0367, "mean_absolute_difference_as_percent_of_the_mean_size": 1.4, "mean_absolute_difference_in_changes_between_members_as_percent_of_their_mean_size": null}, "CCSD(T) against ωB97M-V": {"on_each_member's_sign": {"agree": 3, "disagree": 0}, "on_each_pair's_order": {"agree": 0, "disagree": 0, "too_close_to_tell": 3}, "mean_difference": 0.07, "mean_absolute_difference_as_percent_of_the_mean_size": 2.6, "mean_absolute_difference_in_changes_between_members_as_percent_of_their_mean_size": null}}}]}